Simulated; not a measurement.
{"property": "adsorption energy beyond DFT", "adsorbate": "ZnEt2", "adsorbate_name": "diethylzinc", "adsorbate_formula": "C4H10Zn", "surface": "bare W(110)", "series": ["Adsorption of ZnEt2 on the close-packed faces of bare metals, changing the metal", "Adsorption of ZnEt2 on the metals, nitrides and oxides that meet in selective deposition, changing the surface"], "definition": "The energy of the slab with one adsorbate, less those of the relaxed clean slab and the free adsorbate, so that a negative one means binding. It has no zero-point, thermal or spin–orbit term.", "slab": "The slab was cut from the bulk crystal, with 4 atomic layers. The lowest 2 are held at the bulk's places. Its cell has 64 W, and one adsorbate on one side, which is 0.88 per nm².", "structures": "A value beyond DFT is from single points on r²SCAN+rVV10's lattice and structures, and not at its own minimum. The structure with the adsorbate is the lowest found in which it stays whole, from poses that learned potentials proposed. Its Zn is bonded to 4 W of the surface; 1 of its C is bonded to 1 W of the surface; 1 of its H is bonded to 1 W of the surface.", "methods": {"RPA": "Exact exchange and the RPA's correlation on PBEsol's orbitals, with PAW, cutoffs of 570 eV for the orbitals and 200 eV for the response, and the DFT code's own corrections for that cutoff and for the mesh. It takes the whole slab, without spin, in a cell 24 Å high, with a shifted 2×2 mesh, and the free adsorbate in a box. The slab has Fermi–Dirac smearing of 0.1 eV.", "the functionals": "Plane-wave PAW DFT, with a dipole correction and Gaussian smearing of 0.2 eV, extrapolated to none. r²SCAN+rVV10 relaxed the slabs at a cutoff of 570 eV with a Γ-centred 3×3 mesh. rev-vdW-DF2 and vdW-DF2 each relaxed the lowest structure and its references again, with no search of its own (so a looser form may be lower in it) and with the slab scaled to its own lattice, at 510 eV (570 for vdW-DF2). The free adsorbate is in a box, at Γ with 0.01 eV of smearing, relaxed from a conformer that the learned potential OrbMol chose. The DFT code's cutoffs are the middle of a smooth edge, and its single points have its search for lower electronic states. The slab's runs have no spin."}, "known_errors": {"beyond DFT": "This sort of face and adsorbate is unchecked against measurements. Against 16 measured energies of NH₃ and small organic molecules on Cu, Ag, Au and Pt, RPA erred by 0.12 eV (18%) on average, and missed our marks for changes between like cases; r²SCAN+rVV10 erred by 0.22 eV (31%) in the same cases. In tests of convergence alone, a finer mesh or a higher response cutoff moved the RPA by 0.01 eV (1%) on average.", "the functionals": "Against 16 measured energies of NH₃ and small organic molecules on Cu, Ag, Au and Pt, r²SCAN+rVV10 failed our check. It missed them by 0.22 eV on average (31% of their mean), always binding too strongly, and changes between like cases by 0.22 eV (42%). The other methods' errors in the energies were 11% in rev-vdW-DF2, 34% in vdW-DF2 and 55% in RPBE (4 cases). None of those adsorbates had Zn. Against the RPA on its own structures, on Cu, Ru, Mo and TiN, r²SCAN+rVV10 bound molecules more strongly by 0.42 eV on average (44%, in 38 cases), and atoms and radicals by 0.45 eV (12%, in 17). rev-vdW-DF2 did so by 21% and 13%. In 70 random cases, two searches that were at least as thorough as this one differed by over 0.05 eV in five (by up to 1.2 eV, or about 50%), and in a sixth only one of them found a minimum with the molecule whole. So a lower structure is missed in a few per cent or more. In 25 cases, 1.3 to 2 times the area moved the energy by 0.02 eV on average (1%), and 0.19 at most. On ten metallic faces two more held layers moved CO's and O's energies by 0.06 eV on average (2%), and by 0.13 at most."}, "notes": ["In r²SCAN+rVV10 the search also met a lower product of a reaction, so the whole adsorbate is at best metastable."], "doubts": ["Some of these results are doubtful; see the notes after them."], "adsorption_energy_eV": {"RPA": -1.61, "r²SCAN+rVV10": -2.23, "rev-vdW-DF2": -1.81}, "agreement": "All the methods agree on the sign.", "structure": {"about": "In Å, from the slab's nearest atom, with z along the outward normal.", "cell_ang": [[10.951, 0.0, 0.0], [-3.65, 10.325, 0.0], [0.0, 0.0, 31.0]], "adsorbate": ["Zn 3.82 1.37 2.07", "C 0.86 0.09 2.80", "C 2.29 -0.24 2.41", "H 0.58 -0.32 3.78", "H 0.67 1.16 2.81", "H 0.10 -0.40 2.13", "H 2.47 -1.32 2.48", "H 2.92 0.11 3.27", "C 3.32 3.25 4.23", "C 4.47 2.53 3.54", "H 2.58 2.56 4.62", "H 3.68 3.86 5.07", "H 2.81 3.92 3.54", "H 5.22 3.23 3.16", "H 5.00 1.84 4.22"], "nearest_atoms_of_the_slab": ["W 0.00 0.00 0.00", "W 2.74 -0.01 0.13", "W 4.61 2.63 -0.03", "W 5.49 0.01 -0.02", "W 3.67 -2.60 -0.04", "W 1.86 2.61 -0.04", "W 0.92 -2.60 -0.07", "W -0.88 2.60 -0.03", "W -2.73 0.01 -0.04", "W -1.82 -2.58 -0.03", "W 3.67 5.19 -0.03", "W 7.34 2.59 -0.04"]}, "notes_on_the_results": {"doubts": ["The RPA's value includes a correction of +0.16 eV for its mesh, which may be too coarse."]}, "run_times": ["the RPA on PBEsol's orbitals, in the DFT code, 2 runs (64 to 79 atoms): 236 to 250 s each on one H200.", "the RPA on PBEsol's orbitals, for the free adsorbate, in the DFT code (15 atoms): 88 s on one H200."]}